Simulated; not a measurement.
{"formula": "NiRh5Al6", "space_group": "Immm", "property": "magnetic moments under pressure", "method": {"name": "r²SCAN, from cells of slightly less and more volume with the shape and atoms relaxed, at 0 K", "program": "dft", "known_error": "In our tests of r²SCAN on three strongly magnetic metals, the net moment's fall with pressure was within 12% of the measured one in two of them, but three times too small in YFe₂, and in 29 crystals whose d ln m/d ln V was 1 or more, another meta-GGA found no magnetic order in half, and typically differed by a factor of two in the rest."}, "notes": ["The remaining notes are on the crystal's structure and ground state.", "r²SCAN can give a metal moments that are too large, or that the real one lacks, and can choose the wrong order."], "caution": "Some of these results are doubtful; see the notes after them.", "values": {"log_moment_slope_with_log_volume": null, "hydrostatic_bulk_modulus_GPa": 205}, "structure": {"cell": {"a": 4.206, "b": 5.885, "c": 12.629}, "sites": [["Ni", "2a", 0, 0, 0], ["Rh", "2d", 0.5, 0, 0.5], ["Rh", "4i", 0, 0, 0.3351], ["Rh", "4j", 0.5, 0, 0.1675], ["Al", "4h", 0, 0.2562, 0.5], ["Al", "8l", 0, 0.2469, 0.1649]], "relaxed_in": "r²SCAN", "starting_structure": "a calculated one from the Alexandria database"}, "ground_state": {"method": "r²SCAN", "program": "dft", "energy_above_hull_meV_per_atom": 27, "magnetic_order": "ferromagnetic", "kind_of_order_is_decided_in_this_method": false}, "notes_on_the_results": {"notes": ["With 2% less and more volume (steps of 0.02 in ln V), and the shape and atoms relaxed, in the same magnetic order, the pressure changes by +4.29 and −3.92 GPa, which is a bulk modulus of 205 GPa. Each 1% of volume changes a by 0.34%, b by 0.31% and c by 0.35%.", "The moments are too weak for a slope, at 0.048 μB per atom. From the squeezed cell to the stretched one, the integral of the spin density's size is 0.039, 0.048 and 0.057 μB per atom.", "Its elastic constants didn't settle whether the structure is mechanically stable, and these results are for it with its symmetry kept.", "The remaining notes are on the crystal's structure and ground state.", "The magnetic order is undecided, since the states that were compared may fill their orbitals differently."]}, "run_times": {"this_property": ["r²SCAN relaxation in a fixed cell, 8 runs (12 atoms, 560 k-points, spin-polarised): from 19 s (2 steps) to 35 s (4 steps) on 16 vCPUs (AMD EPYC), summing to 3.5 min."]}}